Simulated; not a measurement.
{"formula": "Ba3AuIn2", "space_group": "C2/c", "property": "electric field gradients and quadrupole couplings", "method": {"name": "r²SCAN", "program": "dft", "known_error": "These runs use's own PAW data, which differ from the ground state's."}, "notes": ["The gradients are for atoms at rest. Vzz is the tensor's principal value of largest size. A coupling is the size of eQVzz/h, for the isotope's tabulated quadrupole moment Q (Stone, IAEA, INDC(NDS)-0833, 2021). A site's number counts its element's sites in the structure's order.", "Spin–orbit coupling is left out, which can move the gradients at and beside Au and In. In our tests it moved some heavy elements' by next to nothing, and Bi's in Bi₂Se₃ by over half."], "caution": "Some of these results are doubtful; see the notes after them.", "values": {"sites": {"Ba1": {"Vzz_1e21_V_per_m2": -3.21, "asymmetry": 0.84, "isotope": "137Ba", "quadrupole_coupling_size_MHz": 18.3, "highest_NQR_line_MHz": 10.2}, "Ba2": {"Vzz_1e21_V_per_m2": -5.51, "asymmetry": 0.15, "isotope": "137Ba", "quadrupole_coupling_size_MHz": 31.4, "highest_NQR_line_MHz": 15.8}, "Au": {"Vzz_1e21_V_per_m2": -38.6, "asymmetry": 0.22, "Vzz_axis": "at 29° to its shortest bond (to In)", "isotope": "197Au", "quadrupole_coupling_size_MHz": 510, "highest_NQR_line_MHz": 257}, "In": {"Vzz_1e21_V_per_m2": -6.94, "asymmetry": 0.92, "isotope": "115In", "quadrupole_coupling_size_MHz": 130, "highest_NQR_line_MHz": 20.0}}}, "structure": {"cell": {"a": 11.27, "b": 11.903, "c": 7.289, "beta": 107.71}, "sites": [["Ba", "4e", 0, 0.0967, 0.25], ["Ba", "8f", 0.1602, 0.3883, 0.067], ["Au", "4e", 0, 0.8089, 0.25], ["In", "8f", 0.1671, 0.3085, 0.5852]], "relaxed_in": "r²SCAN", "starting_structure": "a calculated one from the Alexandria database"}, "ground_state": {"method": "r²SCAN", "program": "dft", "energy_above_hull_meV_per_atom": 59, "magnetic_order": "none"}, "notes_on_the_results": {"notes": ["By Löwdin's projections in the DFT code, Au's d orbitals hold 9.70 electrons, and dxy + dx²−y² − (dxz + dyz)/2 − dz² is +0.03, with z along the axis of Vzz. These counts move charge from anions to cations, so they compare only between sites with like neighbours, and to about 0.03 electron. A positive imbalance makes Vzz more positive, but uneven p orbitals, which aren't counted, often outweigh it.", "The gradient at Au is less sure than the known error says. Those of linear gold(I) were 11 to 38% too small, and those of square-planar gold(III) up to 1.9 mm/s off, most of all where the measured one is near zero.", "At Ba1, Ba2 and In, a coarser mesh of k-points may change the gradient by up to a quarter, or by 0.04 × 10²¹ V/m² where it is small.", "Where the asymmetry is near 1, Vzz's sign and axis say little."]}, "run_times": {"this_property": ["r²SCAN single point with electric field gradients (12 atoms, 420 k-points): 2.8 min on 4 vCPUs (Intel Xeon).", "r²SCAN single point with electric field gradients on a coarser k-mesh as a check (12 atoms, 200 k-points): 46 s on 4 vCPUs (Intel Xeon).", "r²SCAN single point (12 atoms, 200 k-points): 30 s on 16 vCPUs (AMD EPYC).", "Together these used 22 vCPU-minutes."]}}